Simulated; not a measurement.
{"formula": "Li4Sr3Sn2N6", "space_group": "C2/m", "property": "spin–orbit splittings at the band edges", "method": {"name": "r²SCAN with spin–orbit coupling", "program": "dft", "known_error": "In our tests on 11 semiconductors with no atom heavier than tellurium, r²SCAN's split-off energies were typically 5% under the measured ones (in Carrier and Wei, arXiv:cond-mat/0403409), while its gaps are usually too narrow, and its spin splittings have had only one test against measurement (Sakano et al., arXiv:1205.3005)."}, "notes": ["The bands, and so the gap, were made self-consistent with spin–orbit coupling, with no atom moved.", "The crystal has an inversion, which with time reversal keeps every level twofold, so no band's spins are split.", "The remaining notes are on the crystal's structure and ground state.", "The gap in r²SCAN is typically 20 to 30% too narrow, by our tests."], "values": {"r²SCAN_gap_without_the_coupling_eV": 1.88, "r²SCAN_gap_with_the_coupling_eV": 1.88, "valence_top_at": "Γ", "conduction_bottom_at": "Γ", "valence_spin_splitting_meV": 0, "valence_spin_splitting_coefficient_α_eV_Å": 0, "conduction_spin_splitting_meV": 0, "conduction_spin_splitting_coefficient_α_eV_Å": 0}, "structure": {"cell": {"a": 6.175, "b": 10.829, "c": 6.517, "beta": 93.45}, "sites": [["Li", "8j", 0.1328, 0.3077, 0.8878], ["Sr", "2a", 0, 0, 0], ["Sr", "4h", 0, 0.1796, 0.5], ["Sn", "4i", 0.3979, 0, 0.693], ["N", "4i", 0.2675, 0, 0.366], ["N", "8j", 0.2068, 0.338, 0.1909]], "relaxed_in": "r²SCAN", "starting_structure": "a guess, made by putting other elements into another crystal's structure, and relaxing or resizing it with learned potentials"}, "ground_state": {"method": "r²SCAN", "program": "dft", "energy_above_hull_meV_per_atom": 4, "magnetic_order": "none"}, "notes_on_the_results": {"notes": ["Without the coupling, neither edge is a threefold level that lies clear of the other bands, so no split-off energy is given."]}, "run_times": {"this_property": ["r²SCAN+SOC single point with band energies (15 atoms, 45 k-points, with a search for the band edges over many further k-points): 13 s on 16 vCPUs (Intel Xeon)."]}}